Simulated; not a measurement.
{"formula": "Sr2Pd6Ge", "space_group": "Fm-3m", "property": "relaxed structure and formation energy", "method": {"name": "r²SCAN", "program": "dft", "known_error": "On alloys and other crystals with few anions or none in our tests, it missed measured formation enthalpies by 0.05 eV per atom and volumes by 1.5% on average. Its competing phases and elements may have used any of our builds. Put on one zero, their energies agreed within 0.13 meV per atom in nine of ten, but about one magnetic run in fifty ended in another state."}, "notes": ["A learned potential took the relaxation's first steps, and DFT finished it. No distortion of lower symmetry was looked for, except any that an order of spins or orbitals brings, so the crystal may be unstable against one.", "The hull is built from a list of measured and predicted phases of these elements, in the same method. Most of those were relaxed by a learned potential and then loosely by DFT, which in a few left the potential's cell as it was.", "In our tests the cohesive energies of 22 transition metals missed by 0.4 eV per atom on average, and a compound carries its elements' errors in proportion.", "The states at the Fermi level are averaged over about 0.1 eV.", "The formation energy is relative to fcc Sr (ferromagnetic in r²SCAN, unlike the real metal; the moments lower that metal by about 8 meV per Sr atom), fcc Pd (ferromagnetic in r²SCAN, unlike the real metal; the moments lower that metal by about 10 meV per Pd atom) and diamond Ge."], "caution": "Some of these results are doubtful; see the notes after them.", "structure": {"cell": {"a": 8.824}, "sites": [["Sr", "8c", 0.25, 0.25, 0.25], ["Pd", "24e", 0.2755, 0, 0], ["Ge", "4a", 0, 0, 0]], "relaxed_in": "r²SCAN", "before_relaxation": {"source": "a guess, made by putting other elements into another crystal's structure, and relaxing or resizing it with learned potentials", "space_group": "Fm-3m", "cell": {"a": 8.832}, "sites": [["Sr", "8c", 0.25, 0.25, 0.25], ["Pd", "24e", 0.2737, 0, 0], ["Ge", "4a", 0, 0, 0]]}}, "values": {"formation_energy_eV_per_atom": -0.634, "energy_above_hull_meV_per_atom": 0, "cohesive_energy_eV_per_atom": 4.2, "band_gap_eV": 0.0, "states_at_fermi_level_per_eV_per_atom": 0.35, "unenhanced_sommerfeld_coefficient_mJ_per_K2_per_mol_of_atoms": 0.83, "density_g_per_cm3": 8.57, "volume_Å3_per_atom": 19.08, "magnetic_order": "none", "dimensions_of_bonding": 3, "is_polar": false, "nearest_neighbours_Å": {"Pd–Ge": 2.43, "Sr–Pd": 3.13}, "neighbours": {"Sr": "12 Pd at 3.13 Å [cuboctahedron]", "Pd": "1 Ge at 2.43 Å, 4 Pd at 2.80 Å and 4 Sr at 3.13 Å", "Ge": "6 Pd at 2.43 Å [octahedron]"}, "shortest_distances_of_other_pairs_Å": {"Sr–Ge": 3.82}, "lowest_mixture_of_other_formulas": [{"formula": "SrPd2", "space_group": "Fd-3m", "share_of_atoms": 0.458, "formation_energy_eV_per_atom": -0.661, "structure_is_from": "the Materials Project"}, {"formula": "Sr3Pd20Ge6", "space_group": "Fm-3m", "share_of_atoms": 0.403, "formation_energy_eV_per_atom": -0.57, "structure_is_by_analogy": true}, {"formula": "SrPd3Ge", "space_group": "I4_1md", "share_of_atoms": 0.139, "formation_energy_eV_per_atom": -0.696, "structure_is_by_analogy": true}], "energy_above_that_mixture_meV_per_atom": -5}, "notes_on_the_results": {"notes": ["Learned potentials relaxed some other structures of this formula and put them higher, and DFT didn't calculate them, so one may still be lower. The nearest is in space group C2/m, and is estimated to lie about 20 meV per atom higher.", "The relaxed crystal is itself among the listed phases, one built by analogy with a form of Ac₂Pd₆Ge.", "No lower state came from starting with parallel spins."]}, "run_times": {"relaxation_and_ground_state": ["The learned potential PET-MAD, first guess at the structure, which DFT may not use (9 atoms): 10 s on 4 vCPUs (Intel Xeon).", "r²SCAN single point, 5 runs (9 atoms): from 3 s (6×6×6 k-mesh, light settings) to 11 s (8×8×8 k-mesh) on 4 vCPUs (AMD EPYC), summing to 39 s.", "r²SCAN relaxation (9 atoms, 6×6×6 k-mesh, 4 steps): 14 s on 4 vCPUs (AMD EPYC).", "r²SCAN single point with band energies (9 atoms, 7×7×7 k-mesh, bands at 68 k-points): 16 s on 4 vCPUs (AMD EPYC).", "Together these used 5.3 vCPU-minutes."]}}